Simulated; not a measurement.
{"material": "amorphous SiO₂/largely crystalline HfO₂ with an oxide layer of 50% In and 50% Sr", "family": "dipole layers between amorphous silica and largely crystalline hafnia", "design": {"dopant": "Sr", "codopant": "In", "share": 50}, "added_cations_1e14_per_cm2": {"In": 3.63, "Sr": 3.63}, "method": "Learned potentials made this structure. NEP89 quenched the two films, and PET-MAD relaxed them, and then, with every mass set to 25 u, melted the middle of the stack at 5000 K, held it at 3200 K for 4.5 ps, cooled it to 1400 K in 9 ps and then to 100 K, and relaxed it. r²SCAN at 500 eV (PAW, Γ point, dipole correction) then relaxed it for up to 12 steps, towards 0.12 eV/Å. Atoms tagged 0 stayed where the potentials put them, and those tagged 2 moved as one body. The undoped stacks' and crystalline oxides' values were calculated beforehand in the DFT code, with the same PAW files. A threshold shift is the vacuum step of a blank, which is the same stack with a layer of HfO₂, less this stack's.", "check_against_measurements": "This method missed its check: for six elements, differences between mean shifts were 0.32 V off, where 0.25 was allowed and predicting no change gives 0.44. That supports a large change's direction, and not its size. The other quantities are unchecked. No measured shift was compared for In. Measured with Sr alone, in other stacks: the most negative of five caps of unknown dose (Kirsch et al., Applied Physics Letters, 2008), whose shifts were 0.25 to 0.6 V in size (Sivasubramani et al., VLSI Symposium 2007).", "limits": "There is no silicon channel, gate metal or fixed charge, and the layer was put at the interface by hand. The potentials have no explicit long-range electrostatics. PET-MAD's energies favour large dipoles more than r²SCAN's do, so it probably exaggerates differences between layers. The slab's free faces can set its gap. The melt's height is fixed by an assumed volume for each oxide, which the added thickness mostly repeats.", "note": "This is one small glass. Its step scatters from glass to glass by 0.6 to 1.2 V, depending on the layer, so only the mean of many is a prediction. A state's shares are as the DFT code divides it among the atoms, and another division would give other shares.", "zero_of_the_shifts": "The blank only adds HfO₂ to HfO₂, which should shift nothing, yet its vacuum step lies 0.26 ± 0.05 V from that of the stack with no layer, for an unknown cause. So the zero of these shifts is unsure by about that much, and those from the blank were mostly more negative than the measured ones.", "threshold_shift_of_all_cells_V": {"mean": -0.814, "standard_error": 0.07, "cells": 127, "mean_from_the_stack_with_no_layer": -0.549}, "r2SCAN": {"vacuum_step_hafnia_less_silica_eV": 0.651, "slab_gap_eV": 2.97, "highest_filled_state_shares": {"O": 0.93, "Si": 0.0, "Hf": 0.07, "Sr": 0.0, "In": 0.0}, "lowest_empty_state_shares": {"O": 0.59, "Si": 0.06, "Hf": 0.06, "Sr": 0.04, "In": 0.25}, "threshold_shift_V": -2.273, "largest_force_left_eV_per_angstrom": 0.091, "dopants": {"In": {"effective_coordination_number": 4.75, "oxygen_bond_angstrom": 2.134, "share_of_its_oxygens_on_Si": 0.35, "share_of_its_oxygens_on_Hf": 0.53}, "Sr": {"effective_coordination_number": 5.13, "oxygen_bond_angstrom": 2.518, "share_of_its_oxygens_on_Si": 0.5, "share_of_its_oxygens_on_Hf": 0.55}}, "Si_O_Si_bridges": 43, "oxygens_on_one_Si": 10, "O_O_bonds": 0}, "structure_from_the_learned_potentials": {"cell_angstrom": [10.5, 10.5, 29.0], "elements": "O Si O Si O O O Si Si Si Si O O O O O O O Si O O O O O O O O Si Si O O O Si Si Si Si O O O O O Si O Si Si O O Si O O O Si Si Si O O Si O O O O O O O O O O Si Si O O Si O O O O Hf O Hf O Hf O O O O O O O Hf O O O O Hf O Hf Hf Hf Hf Hf O O O O O O O O Hf Hf O O O O O O O O Hf Hf O O Hf O Hf O O Hf O Hf O Hf O O Hf O Hf O Hf Hf O Hf O O O O Sr Sr O O O O O In Sr In O O In In Sr O", "tags": "111000110111011110001100110111010010110011110001111000000001000001000001122112111111121221121221221122221211112111222112122222222112112122121122111111111111111111", "positions_angstrom": [[8.541, 0.479, 14.475], [3.362, 5.9, 14.685], [6.764, 2.488, 10.137], [8.991, 2.382, 6.488], [5.299, 9.043, 7.387], [9.316, 6.219, 5.402], [4.912, 6.326, 14.733], [9.559, 4.062, 12.783], [4.609, 7.704, 7.97], [0.635, 5.181, 10.595], [7.021, 2.785, 11.741], [1.604, 9.707, 9.652], [9.418, 9.768, 7.749], [7.76, 2.367, 16.378], [6.945, 5.595, 9.806], [5.532, 6.503, 11.843], [4.281, 5.074, 9.848], [3.86, 3.095, 8.275], [1.38, 1.75, 6.846], [6.755, 5.609, 5.394], [2.734, 6.597, 13.291], [4.875, 7.55, 9.563], [10.026, 8.776, 5.4], [5.055, 3.831, 6.135], [5.98, 3.844, 12.364], [0.449, 4.213, 11.897], [8.08, 2.36, 7.841], [5.474, 6.161, 10.288], [1.528, 7.397, 12.548], [8.145, 9.757, 12.169], [10.437, 7.407, 7.599], [8.594, 3.144, 11.867], [5.292, 5.45, 6.068], [2.692, 6.386, 6.419], [2.477, 0.552, 9.361], [8.342, 5.941, 9.027], [6.037, 10.054, 13.969], [9.736, 5.457, 9.787], [0.071, 2.704, 6.76], [8.96, 0.892, 5.783], [1.826, 4.342, 9.8], [1.578, 10.042, 11.257], [1.216, 6.603, 11.146], [9.234, 10.1, 11.039], [9.948, 10.167, 6.251], [8.339, 5.241, 7.586], [8.464, 3.611, 5.568], [7.586, 1.498, 9.147], [9.932, 3.349, 14.185], [0.145, 0.045, 11.838], [2.533, 6.491, 15.912], [4.161, 2.634, 6.753], [5.199, 0.071, 7.902], [8.218, 5.172, 5.968], [0.951, 0.298, 6.248], [2.693, 2.35, 6.081], [10.4, 7.28, 5.968], [2.547, 5.174, 7.512], [3.906, 0.121, 8.88], [9.809, 8.847, 10.163], [8.208, 7.57, 8.868], [5.4, 6.366, 7.435], [3.919, 6.022, 5.384], [6.625, 0.3, 8.609], [1.715, 1.569, 8.41], [2.516, 0.93, 11.001], [4.995, 1.237, 6.776], [9.597, 8.398, 8.599], [3.162, 4.442, 8.839], [3.12, 7.67, 7.313], [1.366, 6.71, 5.567], [7.4, 0.163, 13.383], [5.174, 6.074, 19.964], [1.673, 9.62, 23.611], [1.674, 6.122, 23.616], [10.286, 6.064, 19.914], [4.044, 4.392, 19.401], [1.671, 2.62, 23.612], [6.691, 9.602, 18.549], [8.11, 8.21, 18.673], [6.342, 2.536, 17.835], [10.201, 5.803, 15.873], [2.76, 2.646, 19.469], [0.782, 7.765, 17.88], [5.269, 9.617, 20.052], [4.078, 4.372, 21.602], [7.821, 0.82, 18.467], [9.327, 4.378, 21.601], [2.824, 7.871, 23.187], [6.804, 1.409, 12.528], [10.42, 9.984, 16.418], [9.331, 7.87, 21.602], [2.916, 9.561, 18.975], [2.82, 0.871, 23.184], [6.598, 0.873, 21.799], [1.273, 5.91, 17.293], [0.238, 9.62, 22.082], [5.488, 6.122, 22.086], [4.016, 7.778, 19.426], [1.095, 2.592, 18.129], [9.324, 0.877, 21.599], [1.353, 4.372, 21.797], [9.364, 9.624, 23.55], [9.362, 2.625, 23.552], [2.19, 3.945, 17.087], [9.366, 6.122, 23.558], [7.016, 9.794, 16.546], [5.337, 2.619, 19.863], [3.833, 0.856, 19.481], [9.274, 4.311, 19.554], [6.602, 4.374, 21.796], [3.302, 4.306, 14.495], [2.84, 6.081, 18.847], [2.266, 8.865, 12.117], [4.074, 0.872, 21.602], [6.925, 6.122, 23.615], [4.115, 9.623, 23.56], [5.006, 4.116, 17.677], [9.16, 3.875, 16.027], [8.069, 0.873, 23.184], [5.251, 8.121, 17.958], [4.115, 6.12, 23.555], [8.074, 7.871, 23.186], [1.358, 7.872, 21.796], [2.82, 4.37, 23.186], [6.922, 2.624, 23.613], [6.605, 7.871, 21.798], [5.484, 2.623, 22.086], [6.924, 9.621, 23.612], [8.701, 0.548, 16.603], [2.417, 1.272, 17.235], [5.486, 9.621, 22.087], [10.462, 2.737, 19.855], [0.165, 9.647, 20.014], [0.235, 2.622, 22.083], [7.58, 4.801, 15.328], [8.072, 4.373, 23.185], [1.349, 0.871, 21.795], [3.31, 2.69, 15.827], [0.237, 6.123, 22.086], [7.681, 4.065, 18.45], [9.918, 8.036, 19.397], [4.08, 7.878, 21.605], [4.112, 2.622, 23.554], [7.308, 7.393, 14.4], [0.301, 7.842, 13.429], [6.361, 6.28, 16.843], [0.507, 0.848, 14.393], [8.844, 5.5, 12.901], [2.684, 1.798, 14.224], [10.368, 4.371, 17.847], [8.764, 0.786, 10.034], [5.155, 2.056, 15.963], [5.119, 10.43, 15.861], [3.429, 3.161, 12.381], [1.866, 9.558, 17.086], [10.27, 2.085, 16.638], [5.202, 0.704, 18.046], [6.656, 5.558, 13.515], [9.26, 6.965, 14.444], [4.743, 8.298, 13.258], [3.353, 9.451, 15.597]]}, "structure_after_r2SCAN": {"cell_angstrom": [10.5, 10.5, 29.0], "elements": "O Si O Si O O O Si Si Si Si O O O O O O O Si O O O O O O O O Si Si O O O Si Si Si Si O O O O O Si O Si Si O O Si O O O Si Si Si O O Si O O O O O O O O O O Si Si O O Si O O O O Hf O Hf O Hf O O O O O O O Hf O O O O Hf O Hf Hf Hf Hf Hf O O O O O O O O Hf Hf O O O O O O O O Hf Hf O O Hf O Hf O O Hf O Hf O Hf O O Hf O Hf O Hf Hf O Hf O O O O Sr Sr O O O O O In Sr In O O In In Sr O", "tags": "111000110111011110001100110111010010110011110001111000000001000001000001122112111111121221121221221122221211112111222112122222222112112122121122111111111111111111", "positions_angstrom": [[8.292, 0.295, 14.336], [3.136, 5.79, 14.719], [6.625, 2.485, 10.027], [8.991, 2.382, 6.488], [5.299, 9.043, 7.387], [9.316, 6.219, 5.402], [4.701, 6.163, 14.75], [9.427, 4.007, 12.64], [4.609, 7.704, 7.97], [0.61, 5.15, 10.578], [6.906, 2.8, 11.617], [1.58, 9.677, 9.6], [9.418, 9.768, 7.749], [7.489, 2.173, 16.266], [6.94, 5.604, 9.796], [5.443, 6.434, 11.817], [4.29, 5.09, 9.782], [3.86, 3.095, 8.275], [1.38, 1.75, 6.846], [6.755, 5.609, 5.394], [2.545, 6.529, 13.328], [4.881, 7.56, 9.554], [10.026, 8.776, 5.4], [5.055, 3.831, 6.135], [5.839, 3.798, 12.282], [0.366, 4.157, 11.84], [8.08, 2.36, 7.841], [5.461, 6.154, 10.263], [1.388, 7.367, 12.562], [7.988, 9.692, 12.008], [10.437, 7.407, 7.599], [8.463, 3.23, 11.603], [5.292, 5.45, 6.068], [2.692, 6.386, 6.419], [2.463, 0.525, 9.355], [8.342, 5.941, 9.027], [5.729, 10.076, 13.668], [9.735, 5.442, 9.742], [0.071, 2.704, 6.76], [8.96, 0.892, 5.783], [1.824, 4.344, 9.791], [1.491, 9.993, 11.217], [1.138, 6.577, 11.144], [9.155, 10.093, 10.992], [9.948, 10.167, 6.251], [8.339, 5.241, 7.586], [8.464, 3.611, 5.568], [7.555, 1.512, 9.131], [9.68, 3.125, 13.968], [0.063, 0.035, 11.79], [2.26, 6.306, 15.95], [4.161, 2.634, 6.753], [5.199, 0.071, 7.902], [8.218, 5.172, 5.968], [0.951, 0.298, 6.248], [2.693, 2.35, 6.081], [10.4, 7.28, 5.968], [2.547, 5.174, 7.512], [3.906, 0.121, 8.88], [9.804, 8.849, 10.149], [8.208, 7.57, 8.868], [5.4, 6.366, 7.435], [3.919, 6.022, 5.384], [6.625, 0.3, 8.609], [1.715, 1.569, 8.41], [2.454, 0.873, 10.992], [4.995, 1.237, 6.776], [9.597, 8.398, 8.599], [3.162, 4.442, 8.839], [3.12, 7.67, 7.313], [1.366, 6.71, 5.567], [7.18, 0.076, 13.202], [4.736, 5.732, 19.665], [1.189, 9.294, 23.354], [1.19, 5.796, 23.358], [9.842, 5.742, 19.629], [3.5, 4.068, 19.184], [1.188, 2.294, 23.354], [6.207, 9.284, 18.253], [7.62, 7.867, 18.386], [5.97, 2.2, 17.673], [9.963, 5.564, 15.638], [2.267, 2.332, 19.366], [0.325, 7.498, 17.687], [4.819, 9.307, 19.785], [3.594, 4.046, 21.345], [7.354, 0.534, 18.254], [8.844, 4.052, 21.343], [2.34, 7.545, 22.93], [6.794, 1.416, 12.391], [10.044, 9.678, 16.235], [8.848, 7.544, 21.345], [2.467, 9.226, 18.747], [2.336, 0.544, 22.927], [6.115, 0.547, 21.541], [0.85, 5.65, 17.187], [-0.246, 9.294, 21.825], [5.005, 5.796, 21.829], [3.572, 7.476, 19.205], [0.675, 2.286, 17.968], [8.841, 0.551, 21.342], [0.869, 4.046, 21.54], [8.88, 9.298, 23.293], [8.878, 2.299, 23.294], [1.809, 3.716, 17.1], [8.882, 5.796, 23.3], [6.606, 9.591, 16.27], [4.853, 2.28, 19.606], [3.372, 0.558, 19.22], [8.803, 4.008, 19.325], [6.119, 4.047, 21.539], [3.034, 4.193, 14.511], [2.348, 5.804, 18.764], [2.141, 8.81, 12.089], [3.59, 0.546, 21.344], [6.441, 5.796, 23.357], [3.631, 9.297, 23.302], [4.46, 3.723, 17.428], [8.874, 3.624, 15.774], [7.586, 0.546, 22.926], [4.796, 7.813, 17.705], [3.631, 5.794, 23.298], [7.59, 7.545, 22.928], [0.874, 7.545, 21.538], [2.337, 4.044, 22.928], [6.438, 2.298, 23.355], [6.121, 7.544, 21.54], [5.001, 2.297, 21.828], [6.44, 9.295, 23.355], [8.337, 0.286, 16.417], [2.12, 1.019, 17.15], [5.002, 9.295, 21.829], [9.969, 2.419, 19.605], [-0.343, 9.341, 19.75], [-0.249, 2.296, 21.825], [7.294, 4.671, 15.268], [7.588, 4.046, 22.928], [0.865, 0.545, 21.538], [3.083, 2.593, 15.852], [-0.247, 5.797, 21.829], [7.112, 3.827, 18.374], [9.417, 7.728, 19.172], [3.596, 7.552, 21.347], [3.628, 2.296, 23.297], [7.129, 7.384, 14.126], [0.137, 7.84, 13.395], [5.991, 5.829, 17.045], [0.343, 0.607, 14.344], [8.737, 5.435, 12.866], [2.483, 1.668, 14.231], [9.885, 4.059, 17.601], [8.745, 0.813, 10.0], [4.916, 1.858, 15.764], [4.706, 10.284, 15.591], [3.342, 2.967, 12.463], [1.494, 9.215, 16.873], [9.972, 1.78, 16.39], [4.751, 0.388, 17.78], [6.49, 5.484, 13.498], [9.061, 6.944, 14.383], [4.612, 8.116, 13.258], [2.961, 9.237, 15.327]]}, "run_times": ["melt and quench of 2 cells with the learned potential PET-MAD, 64 runs (162 atoms): 3,182 to 5,678 s each on 4 vCPUs (AMD EPYC, Intel Xeon).", "r²SCAN relaxation, 128 runs (162 atoms): 132 to 921 s each on 16 vCPUs (AMD EPYC, Intel Xeon).", "HSE06 single point, 4 runs (162 atoms): 503 to 770 s each on 16 vCPUs (AMD EPYC)."]}